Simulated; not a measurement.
{"formula": "CsRb(ClO3)2", "space_group": "C2/c", "property": "refractive index and optical absorption", "method": {"name": "r²SCAN by independent particles, moved to HSE06's gap, without excitons, local fields, phonons or spin–orbit coupling", "program": "dft", "known_error": "In our tests on 54 crystals with direct gaps over 1.2 eV, it missed the refractive index measured below the gap by 3% on average, while Abbe numbers were about a quarter too high, and absorption near the edge was often only half the measured."}, "notes": ["Local fields, which are strong in a molecule or a molecular ion, would lower the index most along its bonds, and can halve the birefringence.", "The onsets share the error of HSE06's gap. In our tests on 19 crystals other than halides to which it gave over 6 eV, HSE06 missed the measured gap, mostly an edge of absorption, by 0.65 eV on average, and was usually too narrow.", "Coordinates of k are in the reciprocal axes of the conventional cell.", "The remaining notes are on the crystal's structure and ground state.", "The gap in r²SCAN is typically 20 to 30% too narrow, by our tests."], "values": {"refractive_index_at_long_wavelengths": 1.55, "electronic_permittivity": 2.4, "refractive_index_at_589_nm": 1.56, "refractive_index_at_589_nm_by_polarisation": {"at 35° from c": 1.46, "along b": 1.61, "at 53° from a": 1.61}, "birefringence_at_long_wavelengths": 0.142, "birefringence_at_589_nm": 0.149, "abbe_number": 58, "onset_of_direct_absorption_at_1_per_μm_eV": 7.27, "onset_above_band_gap_eV": 0.01, "onset_of_direct_absorption_at_10_per_μm_eV": 7.33, "direct_absorption_at_589_nm_per_μm": 0, "efficiency_of_an_ideal_solar_cell_0.5_μm_thick_by_direct_absorption_percent": 0.0}, "structure": {"cell": {"a": 9.434, "b": 12.001, "c": 7.869, "beta": 108.08}, "sites": [["Cs", "4e", 0, 0.1616, 0.25], ["Rb", "4e", 0, 0.5763, 0.25], ["Cl", "8f", 0.2008, 0.1211, 0.7708], ["O", "8f", 0.1377, 0.3759, 0.1223], ["O", "8f", 0.1653, 0.2296, 0.6756], ["O", "8f", 0.1848, 0.0329, 0.6326]], "relaxed_in": "r²SCAN", "starting_structure": "a calculated one from the Alexandria database"}, "ground_state": {"method": "r²SCAN", "program": "dft", "energy_above_hull_meV_per_atom": 115, "magnetic_order": "none"}, "notes_on_the_results": {"notes": ["Every transition is moved up by 1.18 eV, which makes the least direct gap 7.27 eV, as in HSE06. That is also its band gap, to within 0.02 eV.", "The transition across r²SCAN's least direct gap, at the zone-boundary point k = (0, 1, 0), is weak: its Kane energy 2|p|²/m is 0.74 eV, as a mean over polarisations. That is summed over the 2 transitions within about 0.03 eV of the lowest. The first transition at that point whose mean Kane energy is 1 eV or more lies 0.27 eV higher. But absorption is strong just above that gap, so the transition across the least direct gap doesn't describe the edge.", "Some polarisation reaches 1 per μm at 7.27 eV, and at 7.36 eV all of them do, a spread of 0.09 eV. The first polarisation lies at 45° from a and the last at 26° from c, 89° apart.", "Up to 14 eV, the mean ε₂, smoothed by 0.1 eV, has peaks of 2.8 at 7.8 eV and 3.1 at 10.2 eV."]}, "run_times": {"this_property": ["HSE06 single point with band energies (20 atoms, 12 k-points, bands at 5 k-points): 25 s on 16 vCPUs (Intel Xeon).", "r²SCAN single point with independent-particle optics (20 atoms, 45 k-points, 155 bands, k·p interpolation between the k-points): 2.3 min on 4 vCPUs (Intel Xeon).", "r²SCAN single point with independent-particle optics (20 atoms, 45 k-points, 1 k-point for the optics, 52 empty bands): 49 s on 4 vCPUs (Intel Xeon).", "Together these used 19 vCPU-minutes."]}}